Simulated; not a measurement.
{"step": "CH3C(C)CH2* → CH2CC* + CH3*", "face": "β-Mo₂N(001)", "about": "Part of a network of reactions for the thermal atomic layer deposition of Mo2N on itself. The slab was cut from the crystal at rev-vdW-DF2's lattice (a = 4.244, c = 7.987 Å), and is 10.3 Å thick, with its lowest 67% of atoms held and Mo and N outermost. In rev-vdW-DF2 it had the lowest surface energy of 12 endings with the film's own formula, of 8 low-index faces that aren't polar, each in its smallest cell. In rev-vdW-DF2's tests of this slab with Cl, CO and an adatom, a finer k-mesh than the energies' moved an energy of adsorption by up to 0.03 eV (1.3%), a wider cell (where the site was the same) by 0.01 eV (0.4%), and more held layers by 0.01 eV (0.6%), where the percentages are of those energies' mean size. In rev-vdW-DF2 3.5% of the bulk crystal's phonon modes are imaginary, down to 125i cm⁻¹, so it may distort, though this slab didn't. By that functional's static energies this ending would take up more N wherever the film is stable, so a lone fragment here binds to a face that would probably be partly covered. Vibrations are taken on a rigid slab, so by the reduced mass the stretch of a bond to one of its N, other than H's, can be a quarter or more too low. The film is taken to be this form of the crystal, though it may grow in another, or be amorphous.", "method": "Plane-wave PAW DFT in our DFT code. rev-vdW-DF2 made the structures and vibrations, from starts that learned potentials proposed, and r²SCAN+rVV10, optB88-vdW and RPBE are single points on those structures. optB88-vdW is close kin to rev-vdW-DF2, so their agreement shows little, and RPBE has no dispersion, so it binds large fragments too weakly. A star marks what is adsorbed. Each fragment is alone in its cell on a clean face, where a film that grows is crowded and rough. Energies are electronic, with no zero-point energy unless they say so. The slab is Mo72N36, with its lowest 72 atoms held, in a cell of 1.08 nm² by 27.5 Å, with a dipole correction. Its k-mesh is 2×2 shifted for structures and 3×3 shifted for energies, which are extrapolated from a Gaussian smearing of 0.2 eV. Each energy had a search for lower electronic states. rev-vdW-DF2's also tested for a magnet, and the other methods have spin only where it found one. Wavenumbers are with the slab held still, so by the reduced mass the stretch of a bond to one of its atoms is too low, by up to about half where that atom is much the lighter. Reactants and products are each at their lowest found, and apart, from runs that aren't among those timed here. Atoms count as bonded within 1.22 times the sum of their covalent radii plus 0.1 Å, and hollows of different stacking aren't told apart.", "search": "The learned potential PET-MAD began 18 scans and 40 guesses with the bonds half made, and refined the lowest, which it also tried at 24 other places. Another learned potential climbed from 32 copies of the lowest tops. DFT tried 1 of the lowest paths, and a lower one may exist. Moves between sites and conformers are taken to be faster than the step. One calculator jumped between all these structures, which is the likely cause of any warning on its trajectory's energy.", "known_errors": ["Against 15 barriers of small molecules on Ru, Rh, Ir and NiAl, derived from measurements (three are those of functionals that match molecular beams, one of them RPBE), the mean absolute error was 0.41 eV (46% of the mean size) in rev-vdW-DF2, 0.50 (55%) in r²SCAN+rVV10, 0.35 (39%) in optB88-vdW and 0.16 (18%) in RPBE. On average rev-vdW-DF2 put the 7 from the gas 0.56 eV (77%) too low, the 5 splittings on the surface 0.29 eV (31%) too low and the 3 recombinations 0.28 eV (22%) too high. In rev-vdW-DF2, 29 differences between them of over 0.2 eV (0.87 on average) were 58% off, and 86% had the right sign. So rev-vdW-DF2 missed our pass mark (0.2 eV and 25%, with differences under 50% off and 85% right in sign). RPBE met it. Trends between faces are barely tested. No measured case had a halogen, a precursor or a large ligand, or was on Mo or a silicide.", "A random 162 steps were searched again on PET-MAD alone, about three times as hard and from another seed. In rev-vdW-DF2 its top was over 0.1 eV lower (about 14% of a typical barrier) in 24, and that much higher in 11. Only 10 of the lower ones were converged saddles that lead to the products, and those were at most 0.5 eV lower.", "As a test of the program alone, VASP made r²SCAN+rVV10 single points on the same structures for 1099 steps of smaller fragments without spin. Its barriers differed from our DFT code's by a mean 0.004 eV (0.6% of their mean size), and by at most 0.03."], "outcome": "The top is a saddle that was converged on DFT's forces, with a negative curvature along its mode. DFT relaxations from its two sides gave the structures before and after it. Those could stop at 0.05 eV/Å, so either may be a shelf and no true minimum.", "top_above_the_reactants_eV": {"rev-vdW-DF2": 0.99, "r²SCAN+rVV10": 0.99, "optB88-vdW": 0.99, "RPBE": 1.09, "range": "0.10 eV, 10% of their mean size (0.00 eV without RPBE)"}, "reaction_energy_eV": {"rev-vdW-DF2": 0.01, "r²SCAN+rVV10": -0.1, "optB88-vdW": 0.01, "RPBE": 0.08, "range": "0.18 eV, of values near zero (0.11 eV without RPBE)", "signs": "differ, but only by RPBE's"}, "rates": {"about": "By transition-state theory, at kT/h over the highest in free energy of the top and the two sides, with no tunnelling, diffusion or count of equivalent paths. Where two fragments meet, a constant is per site, and is to be multiplied by both coverages. The adsorbate's atoms vibrate harmonically on a rigid slab, with imaginary modes and those under 50 cm⁻¹ raised to that, which understates the entropy of what is loosely bound.", "°C": [200, 300, 400], "forward": {"rev-vdW-DF2_zero_point_change_to_the_top_eV": -0.1, "rev-vdW-DF2_prefactor_over_the_top_at_300_°C_per_s": "7.0e+12", "log10_rate_constant_per_s": {"rev-vdW-DF2": [3.3, 5.0, 6.2], "r²SCAN+rVV10": [3.3, 5.0, 6.3], "optB88-vdW": [3.3, 5.1, 6.3], "RPBE": [2.2, 4.2, 5.5], "range": [1.1, 0.9, 0.8], "range_without_RPBE": [0.0, 0.1, 0.1]}}, "backward": {"rev-vdW-DF2_zero_point_change_to_the_top_eV": 0.02, "rev-vdW-DF2_prefactor_over_the_top_at_300_°C_per_s": "7.5e+12", "log10_rate_constant_per_s": {"rev-vdW-DF2": [2.2, 4.1, 5.4], "r²SCAN+rVV10": [1.1, 3.2, 4.7], "optB88-vdW": [2.3, 4.2, 5.5], "RPBE": [2.0, 3.9, 5.3], "range": [1.2, 1.0, 0.8], "range_without_RPBE": [1.2, 1.0, 0.8]}}}, "in_rev-vdW-DF2": {"apart": {"CH3C(C)CH2*": "C to 4 Mo; C to 1 Mo (×2)", "CH3*": "C to 2 Mo; H to 1 Mo", "CH2CC*": "C to 4 Mo; C to 2 Mo; C to 1 Mo"}, "along_the_path": {"before": {"eV_against_the_top_on_the_structures_mesh": -1.0, "parting_C2–C6_Å": 1.52, "bonded": "C to 4 Mo; C to 2 Mo; C to 1 Mo; H to 1 Mo"}, "top": {"eV_against_the_top_on_the_structures_mesh": 0.0, "parting_C2–C6_Å": 2.06, "bonded": "C to 3 Mo; C to 2 Mo; C to 1 Mo (×2)"}, "after": {"eV_against_the_top_on_the_structures_mesh": -0.71, "parting_C2–C6_Å": 3.02, "bonded": "C to 4 Mo; C to 2 Mo (×2); C to 1 Mo; H to 1 Mo"}}, "at_the_top": {"bonds_to_the_slab_Å": {"C1–Mo(s)": [2.06, 2.19, 2.41], "C2–Mo(s)": [2.2, 2.33], "C3–Mo(s)": [2.28], "C6–Mo(s)": [2.34]}, "own_bonds_Å": {"C1–C2": 1.38, "C2–C3": 1.42, "C3–H4": 1.09, "C3–H5": 1.09, "C6–H7": 1.11, "C6–H8": 1.09, "C6–H9": 1.1}, "bader_charge_e": -1.29, "bader_charges_e": {"C1": -0.68, "C2": -0.29, "C3": -0.17, "H4": 0.02, "H5": 0.04, "C6": -0.24, "H7": 0.0, "H8": 0.01, "H9": 0.04}, "work_function_eV": {"clean": 4.15, "with_it": 4.05}, "d_band_centre_of_the_bonded_atoms_when_clean_eV": -0.3, "largest_move_of_a_slab_atom_Å": 0.19, "wavenumbers_cm-1": "394i 143 163 188 242 282 348 367 389 463 504 672 673 768 842 1008 1044 1144 1359 1382 1391 1446 2805 2998 3014 3067 3093", "structure_Å": "C1 0.00 0.00 0.88; C2 1.25 0.14 1.45; C3 1.93 1.27 1.99; H4 2.94 1.13 2.38; H5 1.31 1.99 2.54; C6 2.11 -1.59 2.15; H7 2.29 -2.65 1.87; H8 3.04 -1.16 2.55; H9 1.31 -1.58 2.89; Mo(s) -1.13 -1.28 -0.27; Mo(s) -1.08 1.53 -0.25; Mo(s) 1.76 -1.28 -0.15; Mo(s) 1.85 1.60 -0.26"}}, "doubts": ["Some of these results are doubtful; see the notes after them."], "notes_on_the_results": {"doubts": ["CH2CC* had the program's warning on its electronic state: density in vacuum."]}, "run_times": ["a search for a fragment's poses with the learned potential PET-MAD (117 atoms): 705 s on 16 vCPUs (AMD EPYC).", "a search for a step's saddles with the learned potential PET-MAD (117 atoms): 1,456 s on 16 vCPUs (AMD EPYC).", "rev-vdW-DF2 search for a saddle and its ends in our DFT code, with the learned potential PET-MAD choosing the steps (117 atoms): 698 s on 16 vCPUs (AMD EPYC).", "rev-vdW-DF2 relaxation of a slab in our DFT code (108 atoms): 56 s on 16 vCPUs (AMD EPYC).", "rev-vdW-DF2 single point on a slab in our DFT code, with a search for lower electronic states, 3 runs (108 to 117 atoms): 31 to 1,487 s each on 16 vCPUs (AMD EPYC, Intel Xeon).", "r²SCAN+rVV10 single point on a slab in our DFT code, with a search for lower electronic states, 2 runs (108 to 117 atoms): 227 to 656 s each on 16 vCPUs (AMD EPYC, Intel Xeon).", "optB88-vdW single point on a slab in our DFT code, with a search for lower electronic states, 2 runs (108 to 117 atoms): 95 to 111 s each on 16 vCPUs (AMD EPYC, Intel Xeon).", "RPBE single point on a slab in our DFT code, with a search for lower electronic states, 2 runs (108 to 117 atoms): 63 to 122 s each on 16 vCPUs (AMD EPYC, Intel Xeon).", "searches for saddles and their ends with a learned potential, and not DFT (117 atoms): 13 s on one shared H100.", "rev-vdW-DF2 force constants of an adsorbate by finite differences in our DFT code, 2 runs (117 atoms): 1,204 to 1,530 s each on 16 vCPUs (Intel Xeon)."]}